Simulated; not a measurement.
{"formula": "C11H12N2OS", "space_group": "P-1", "property": "band gap", "method": {"name": "HSE06, without phonons or spin–orbit coupling, but for the values that name the coupling", "program": "dft", "known_error": "In our tests on crystals of molecules or rare-gas atoms, HSE06's gap was 2 to 4.6 eV narrower than our G₀W₀'s and 3.8 narrower than one measured band gap, though 0.3 above one edge of absorption."}, "notes": ["HSE06's band edges were sought on its k-mesh, at points where the ground state's bands lie at or near their edges, and where its own levels pointed to a narrower gap. So a place that symmetry doesn't fix is usually taken from those bands, and is only rough.", "Coordinates of k are in the reciprocal axes of the conventional cell."], "values": {"band_gap_eV": 4.21, "gap_type": "indirect", "valence_top_at": "zone-boundary point k = (0.5, 0, 0)", "conduction_bottom_at": "near k = (0.08, 0.23, −0.25)", "least_direct_gap_eV": 4.27, "least_direct_gap_at": "zone-boundary point k = (0.5, 0, −0.5)", "band_gap_with_spin_orbit_eV": 4.22}, "structure": {"cell": {"a": 5.234, "b": 7.291, "c": 13.442, "alpha": 93.12, "beta": 90.41, "gamma": 106.83}, "sites": [["C", "2i", 0.0525, 0.3512, 0.3073], ["C", "2i", 0.0682, 0.6464, 0.8654], ["C", "2i", 0.0728, 0.2329, 0.6403], ["C", "2i", 0.0867, 0.3091, 0.4672], ["C", "2i", 0.0968, 0.169, 0.8229], ["C", "2i", 0.1216, 0.4103, 0.2114], ["C", "2i", 0.2096, 0.7656, 0.6778], ["C", "2i", 0.2413, 0.2668, 0.7339], ["C", "2i", 0.2777, 0.2144, 0.9156], ["C", "2i", 0.328, 0.7593, 0.8487], ["C", "2i", 0.4013, 0.8204, 0.7543], ["H", "2i", 0.0133, 0.6015, 0.9398], ["H", "2i", 0.0275, 0.0139, 0.8064], ["H", "2i", 0.0811, 0.7837, 0.1641], ["H", "2i", 0.1761, 0.1407, 0.9792], ["H", "2i", 0.3206, 0.4982, 0.197], ["H", "2i", 0.3115, 0.4225, 0.7496], ["H", "2i", 0.3411, 0.3686, 0.9361], ["H", "2i", 0.3955, 0.4099, 0.5706], ["H", "2i", 0.4197, 0.2209, 0.7179], ["H", "2i", 0.3996, 0.0905, 0.2604], ["H", "2i", 0.4572, 0.1689, 0.9033], ["H", "2i", 0.4734, 0.8001, 0.9097], ["O", "2i", 0.1598, 0.8668, 0.3664], ["N", "2i", 0.2017, 0.3255, 0.5603], ["N", "2i", 0.2171, 0.3934, 0.3917], ["S", "2i", 0.2467, 0.8257, 0.5547]], "relaxed_in": "r²SCAN+rVV10", "starting_structure": "a measured one from the Crystallography Open Database"}, "ground_state": {"method": "r²SCAN+rVV10", "program": "dft", "energy_above_hull_meV_per_atom": 149, "band_gap_eV": 3.49, "magnetic_order": "none"}, "notes_on_the_results": {"notes": ["The gap with spin–orbit coupling is HSE06's, plus the 0.01 eV that the coupling adds to the gap in r²SCAN on this structure."]}, "run_times": {"this_property": ["HSE06 single point with band energies (54 atoms, 16 k-points, bands at 5 k-points): 38 s on 16 vCPUs (AMD EPYC).", "r²SCAN single point, 2 runs (54 atoms): 6 s (24 k-points) and 17 s (96 k-points) on 16 vCPUs (AMD EPYC).", "r²SCAN single point with band energies, 3 runs (54 atoms, 24 k-points): from 10 s (bands at 31 k-points) to 15 s (bands at 87 k-points) on 16 vCPUs (AMD EPYC), summing to 35 s.", "r²SCAN+SOC single point with band energies (54 atoms, 24 k-points, with a search for the band edges over many further k-points): 29 s on 16 vCPUs (AMD EPYC).", "Together these used 33 vCPU-minutes.", "Of these, the runs added for a study of the band edges with spin–orbit coupling (methods run: r²SCAN, r²SCAN+SOC) used 23 vCPU-minutes.", "A calculation may also rest on runs that weren't added for it."]}}